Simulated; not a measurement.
{"formula": "Ba2CuGaS4", "space_group": "P2_1/m", "property": "refractive index and optical absorption", "method": {"name": "r²SCAN by independent particles, moved to HSE06's gap, without excitons, local fields, phonons or spin–orbit coupling", "program": "dft", "known_error": "In our tests on 54 crystals with direct gaps over 1.2 eV, it missed the refractive index measured below the gap by 3% on average, while Abbe numbers were about a quarter too high, and absorption near the edge was often only half the measured."}, "notes": ["The onsets share the error of HSE06's gap. In our tests on 80 compounds of Cu or Ag, HSE06 missed the measured gap by 0.35 eV on average, and was usually too narrow.", "Coordinates of k are in the reciprocal axes of the conventional cell.", "The remaining notes are on the crystal's structure and ground state.", "r²SCAN puts Cu's and Ag's filled d levels too high, so such a compound's gap is typically 0.6 to 1.1 eV too narrow, and can close."], "structure": {"cell": {"a": 7.243, "b": 6.963, "c": 8.046, "beta": 106.23}, "sites": [["Ba", "2e", 0.2429, 0.25, 0.4377], ["Ba", "2e", 0.2555, 0.25, 0.9369], ["Cu", "2e", 0.737, 0.25, 0.3087], ["Ga", "2e", 0.7129, 0.25, 0.8024], ["S", "2e", 0.891, 0.25, 0.0917], ["S", "2e", 0.8915, 0.25, 0.6032], ["S", "4f", 0.4933, 0.003, 0.2513]], "relaxed_in": "r²SCAN", "starting_structure": "a guess, made by putting other elements into another crystal's structure, and relaxing or resizing it with learned potentials"}, "values": {"refractive_index_at_long_wavelengths": 2.37, "electronic_permittivity": 5.6, "refractive_index_at_589_nm": 2.52, "refractive_index_at_589_nm_by_polarisation": {"along b": 2.48, "perpendicular to the bc plane": 2.51, "along c": 2.56}, "birefringence_at_long_wavelengths": 0.069, "birefringence_at_589_nm": 0.077, "abbe_number": null, "onset_of_direct_absorption_at_1_per_μm_eV": 2.88, "onset_above_band_gap_eV": 0.43, "onset_of_direct_absorption_at_10_per_μm_eV": 3.23, "direct_absorption_at_589_nm_per_μm": 0, "efficiency_of_an_ideal_solar_cell_0.5_μm_thick_by_direct_absorption_percent": 5.8}, "ground_state": {"method": "r²SCAN", "program": "dft", "energy_above_hull_meV_per_atom": 7, "magnetic_order": "none"}, "notes_on_the_results": {"notes": ["Every transition is moved up by 0.79 eV, which makes the least direct gap 2.61 eV, as in HSE06. The band gap in HSE06 is 2.45 eV, and without phonons nothing is absorbed between the two.", "The transition across r²SCAN's least direct gap, at the zone-boundary point k = (0.5, 0, 0), is weak: its Kane energy 2|p|²/m is 0.19 eV, as a mean over polarisations. The first transition at that point whose mean Kane energy is 1 eV or more lies 0.96 eV higher.", "Some polarisation reaches 1 per μm at 2.82 eV, and at 2.99 eV all of them do, a spread of 0.17 eV. The first polarisation lies along b and the last at 27° from c, 90° apart.", "Up to 10 eV, the mean ε₂, smoothed, has peaks of 4.2 at 3.8 eV and 8.8 at 7.1 eV.", "The mean index rises by 0.1512 from 656 to 486 nm, for an Abbe number of 10.0, which doesn't count, since the crystal absorbs at or near those wavelengths.", "Sunlight (AM1.5G) offers 6.8 mA/cm² above the band gap of 2.45 eV, of which a film 500 nm thick on a mirror, with no reflection at its front, absorbs 3.0 by direct transitions. With only the radiative loss of a perfect absorber with that gap, a film's efficiency would be 5.8%."]}, "run_times": {"this_property": ["HSE06 single point with band energies (16 atoms, 24 k-points, bands at 4 k-points): 40 s on 16 vCPUs (AMD EPYC).", "r²SCAN single point with independent-particle optics, 2 runs (16 atoms, 40 k-points): 34 s (1 k-point for the optics, 48 empty bands) and 19 min (92 empty bands) on 4 vCPUs (AMD EPYC).", "Together these used 89 vCPU-minutes."]}}